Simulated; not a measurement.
{"material": "Fdd2 PdF₄(110) on Pmn2₁ AgCd₂GaS₄(110)", "family": "junctions of semiconductors and insulators", "design": {"substrate": "AgCd2GaS4", "film": "PdF4", "fit": 1}, "method": "One abrupt interface between two stoichiometric slabs in vacuum, at 0 K, with the film strained to the substrate. Indices are on the axes of each space group's standard setting. Each crystal was relaxed beforehand in r²SCAN+rVV10 in VASP. The learned potential PET-MAD ranked its faces and endings, and with D3 chose the arrangement, and but for magnetic metals and some other magnets set the film's thinning and inner displacements and each slab's far face, which DFT holds as they are. r²SCAN+rVV10 in our DFT code (PAW, 480 eV, dipole correction) relaxed up to 6 Å on each side of the interface, and the same atoms of each slab alone, for up to three pairs of endings. The values are those of the pair with the highest work of separation less the cost of its two cuts, which is the potential's less what the bare slabs gain in DFT. Band edges are those of the unstrained bulk crystals in HSE06, plus any spin–orbit shift from r²SCAN in VASP, lined up by the atoms' potentials in each slab's middle, and followed to the interface along any field there.", "check_against_measurements": {"summary": "The valence offsets were compared with published measurements on 103 pairs, whatever face was measured, and the conduction offsets on 40, many of them derived from measured gaps. They were 0.91 and 0.93 eV off (root mean square). Half of the valence offsets were within 0.38 eV, but 19 missed by over 1 eV, and the worst by 3.9 eV. Sorted afterwards, those with a face that is said to be made neutral by a partly filled plane, or with a warning of a field, did no better than predicting no change, and those with a gap of over 6 eV were about 1.2 eV off. The work and the dipole are unchecked. About a fifth of the library was added after this comparison: most of its magnets, ordered alloys and semimetals, every crystal of over 24 atoms, and those with Pr, Nd or a noble gas.", "properties": {"valence offset": {"bar": "missed, with a mean error in a change of 0.92 eV, against a bar of 0.35 and 1.76 for predicting no change", "least_change_taken_as_resolved": "0.95 eV"}, "conduction offset": {"bar": "missed, with a mean error in a change of 0.70 eV, against a bar of 0.35 and 1.42 for predicting no change", "least_change_taken_as_resolved": "0.95 eV"}}}, "warnings": ["Nothing tests how far the two crystals would react in time, or whether this interface could be grown. Other faces, endings or oxygen contents can give very different values."], "caution": "Some of these results are doubtful; see the notes after them.", "substrate": {"formula": "AgCd2GaS4", "space_group": "Pmn2_1", "lattice_lengths_A": [8.135, 6.902, 6.609], "face": "(110)", "cells_in_the_ending": 1, "outer_planes_before_relaxing": "AgS, CdS at 0.5 Å, CdS at 1.3 Å, GaS at 1.8 Å", "on_the_relaxed_bare_face": "each element's outermost atom lies at a depth of 0.0 Å for S, 0.6 Å for Ag, 1.0 Å for Cd and 1.7 Å for Ga", "hse06_gap_eV": 2.23, "r2scan_rvv10_gap_without_spin_orbit_coupling_eV": 1.56, "spin_orbit_coupling_included": true, "bare_ionisation_energy_eV": 6.51, "bare_electron_affinity_eV": 4.29}, "film": {"formula": "PdF4", "space_group": "Fdd2", "lattice_lengths_A": [9.1, 9.437, 5.586], "face": "(110)", "cells_in_the_ending": 1, "outer_planes_before_relaxing": "F, F at 0.6 Å, Pd₂F₂ at 1.8 Å, F₂ at 2.1 Å (the cut goes through a plane of F₂, and leaves it partly filled, with F)", "on_the_relaxed_bare_face": "each element's outermost atom lies at a depth of 0.0 Å for F and 1.8 Å for Pd", "note": "The lattice lengths are the unstrained crystal's, and the bare levels the strained film's.", "hse06_gap_eV": 2.96, "r2scan_rvv10_gap_without_spin_orbit_coupling_eV": 1.27, "spin_orbit_coupling_included": true, "bare_ionisation_energy_eV": 10.78, "bare_electron_affinity_eV": 7.82}, "fit": "2 cells of PdF₄(110) on 1 of AgCd₂GaS₄(110), with [1-10] along [001], in 70.5 Å² and 220 atoms; the film is strained by +0.8% and −4.5% in the plane and +1.4% along its normal", "values": {"valence_offset_eV": -0.82, "conduction_offset_eV": -0.09, "work_of_separation_J_per_m2": 1.56, "shortest_distance_across_A": 1.65, "interface_dipole_eV": 3.44, "alignment": "between types I and II, as the two conduction edges are nearly level"}, "standard_errors": {}, "definitions": {"valence_offset_eV": "The film's valence edge less the substrate's.", "conduction_offset_eV": "The film's conduction edge less the substrate's.", "work_of_separation_J_per_m2": "The energy to part the interface into two relaxed slabs, with the film still strained.", "shortest_distance_across_A": "The shortest distance between an atom of the substrate and one of the film.", "interface_dipole_eV": "How far joining raises the film's levels against the substrate's, from where a common vacuum level puts them."}, "search": ["the learned potential PET-MAD, with D3's dispersion, relaxed 32 placings, and has a work of separation of 1.49 J/m² for this one", "AgCd₂GaS₄ ends, before relaxing and in one cell of its face, in AgS, CdS at 0.5 Å, CdS at 1.3 Å, GaS at 1.8 Å", "PdF₄ ends, before relaxing and in one cell of its face, in F, F at 0.6 Å, Pd₂F₂ at 1.8 Å, F₂ at 2.1 Å (the cut goes through a plane of F₂, and leaves it partly filled, with F)"], "other_endings": [], "bonding": "shortest distance across 1.65 Å (F–S, the film's atom first); contacts within 1.17 times their covalent radii and 0.7 Å of both atoms' shortest: F–S 1.4 per nm² at 1.65 Å, F–Ga 1.4 per nm² at 1.89 Å, F–Cd 8.5 per nm² at 2.14–2.27 Å, Pd–S 1.4 per nm² at 2.38 Å", "structure": {"cell_A": [[6.609, 0.0, 0.0], [0.0, 10.669, 0.0], [0.0, 0.0, 64.0]], "symbols": "Ag S Cd S Cd S Ga S S Ga S Cd S Cd S Ag Ag S Cd S Cd S Ga S S Ga S Cd S Cd S Ag Ag S Cd S Cd S Ga S S Ga S Cd S Cd S Ag Ag S Cd S Cd S Ga S S Ga S Cd S Cd S Ag Ag S Cd S Cd S Ga S S Ga S Cd S Cd S Ag F F F F Pd Pd F F F F F F F F Pd Pd F F F F F F F F Pd Pd F F F F F F F F Pd Pd F F F F F F F F Pd Pd F F F F F F F F Pd Pd F F F F F F F F Pd Pd F F F F F F F F Pd Pd F F F F F F F F Pd Pd F F F F F F F F Pd Pd F F F F F F F F Pd Pd F F F F F F F F Pd Pd F F F F F F F F Pd Pd F F F F F F F F Pd Pd F F F F", "substrate_atoms": 80, "positions_from_the_learned_potential_A": [[0.32, 2.09, 7.95], [2.61, 1.43, 7.38], [3.55, 3.47, 8.34], [5.82, 4.29, 7.83], [0.24, 8.74, 9.21], [2.61, 8.67, 8.58], [3.26, 0.12, 9.07], [5.59, 0.18, 9.08], [2.23, 4.9, 9.92], [6.56, 4.82, 9.86], [5.8, 6.9, 10.46], [3.29, 7.12, 10.43], [2.55, 0.92, 11.11], [0.01, 1.1, 11.23], [5.82, 3.46, 11.56], [3.28, 3.33, 11.65], [0.01, 7.91, 12.62], [2.54, 7.79, 12.76], [3.33, 10.18, 13.06], [5.87, 10.3, 13.16], [0.03, 4.17, 13.85], [2.57, 4.3, 13.94], [3.32, 6.41, 14.39], [5.59, 6.4, 14.4], [2.29, 0.42, 15.16], [0.01, 0.41, 15.17], [5.87, 2.52, 15.62], [3.33, 2.65, 15.72], [2.57, 7.19, 16.4], [0.03, 7.31, 16.51], [5.85, 9.69, 16.8], [3.31, 9.58, 16.94], [0.01, 3.45, 17.88], [2.54, 3.33, 18.02], [3.33, 5.71, 18.32], [5.87, 5.83, 18.43], [0.03, 10.38, 19.11], [2.57, 10.5, 19.21], [3.32, 1.94, 19.65], [5.59, 1.93, 19.66], [2.29, 6.62, 20.42], [0.01, 6.61, 20.43], [5.87, 8.72, 20.88], [3.33, 8.85, 20.98], [2.57, 2.73, 21.66], [0.03, 2.84, 21.77], [5.85, 5.23, 22.07], [3.31, 5.11, 22.21], [0.01, 9.65, 23.14], [2.54, 9.53, 23.28], [3.33, 1.25, 23.58], [5.87, 1.36, 23.69], [0.03, 5.91, 24.37], [2.57, 6.04, 24.47], [3.32, 8.15, 24.92], [5.59, 8.14, 24.93], [2.29, 2.16, 25.69], [0.01, 2.15, 25.7], [5.87, 4.26, 26.14], [3.33, 4.38, 26.24], [2.57, 8.93, 26.92], [0.03, 9.05, 27.03], [5.85, 0.76, 27.33], [3.31, 0.64, 27.47], [6.58, 5.14, 28.44], [2.51, 5.24, 28.43], [3.35, 7.67, 29.03], [5.85, 7.48, 28.94], [6.51, 1.43, 29.78], [2.41, 1.52, 29.74], [3.22, 3.63, 29.85], [5.45, 3.69, 30.17], [2.05, 8.57, 30.97], [6.41, 8.41, 31.09], [5.18, 10.23, 30.63], [3.06, 0.43, 32.0], [2.05, 4.61, 31.54], [6.12, 4.51, 32.49], [5.67, 6.93, 32.66], [3.03, 6.78, 32.45], [1.73, 4.02, 56.62], [5.41, 3.79, 56.23], [3.3, 0.03, 55.03], [3.35, 2.64, 54.97], [1.98, 9.44, 54.8], [5.28, 2.73, 54.74], [0.6, 2.66, 54.55], [0.66, 0.04, 54.62], [5.11, 4.04, 53.45], [5.14, 1.35, 53.3], [2.3, 4.03, 52.82], [2.3, 1.35, 52.73], [0.17, 2.69, 51.64], [0.22, 10.66, 51.63], [5.46, 1.43, 51.39], [2.15, 0.09, 51.4], [4.08, 10.65, 51.19], [4.12, 2.68, 51.17], [1.98, 1.3, 50.02], [2.03, 3.98, 50.01], [5.77, 1.32, 49.47], [5.72, 3.98, 49.46], [3.65, 10.66, 48.31], [3.68, 2.65, 48.28], [2.3, 9.42, 48.08], [5.61, 2.75, 48.08], [0.93, 2.65, 47.87], [0.95, 10.67, 47.88], [5.41, 3.97, 46.7], [5.45, 1.31, 46.69], [2.59, 3.99, 46.15], [2.54, 1.31, 46.14], [0.46, 2.65, 44.99], [0.49, 10.65, 44.96], [5.73, 1.42, 44.76], [2.43, 0.08, 44.76], [4.36, 10.65, 44.55], [4.37, 2.66, 44.56], [2.22, 1.3, 43.38], [2.27, 3.98, 43.37], [6.01, 1.32, 42.83], [5.96, 3.98, 42.82], [3.89, 10.66, 41.67], [3.92, 2.65, 41.64], [2.54, 9.42, 41.44], [5.85, 2.75, 41.44], [1.17, 2.65, 41.23], [1.19, 10.67, 41.24], [5.65, 3.97, 40.06], [5.7, 1.31, 40.05], [2.83, 3.99, 39.51], [2.78, 1.31, 39.5], [0.76, 2.71, 38.43], [0.76, 10.64, 38.31], [6.04, 1.46, 38.15], [2.69, 0.09, 38.13], [4.64, 0.03, 37.87], [4.71, 2.73, 38.04], [2.54, 1.31, 36.74], [2.12, 4.04, 36.72], [6.54, 1.63, 36.23], [6.44, 3.57, 34.38], [4.66, 0.15, 35.08], [4.23, 2.92, 35.7], [3.2, 9.46, 34.84], [5.48, 1.9, 34.6], [0.11, 1.24, 33.33], [2.2, 0.25, 34.06], [4.39, 2.06, 32.99], [2.0, 3.28, 32.57], [1.73, 9.35, 56.62], [5.41, 9.12, 56.23], [3.3, 5.37, 55.03], [3.35, 7.98, 54.97], [1.98, 4.11, 54.8], [5.28, 8.06, 54.74], [0.6, 7.99, 54.55], [0.66, 5.38, 54.62], [5.11, 9.37, 53.45], [5.14, 6.68, 53.3], [2.3, 9.37, 52.82], [2.3, 6.69, 52.73], [0.17, 8.03, 51.64], [0.22, 5.33, 51.63], [5.46, 6.77, 51.39], [2.15, 5.42, 51.4], [4.08, 5.32, 51.19], [4.12, 8.02, 51.17], [1.98, 6.64, 50.02], [2.03, 9.31, 50.01], [5.77, 6.65, 49.47], [5.72, 9.31, 49.46], [3.65, 5.32, 48.31], [3.68, 7.98, 48.28], [2.3, 4.09, 48.08], [5.61, 8.09, 48.08], [0.93, 7.98, 47.87], [0.95, 5.33, 47.88], [5.41, 9.31, 46.7], [5.45, 6.65, 46.69], [2.59, 9.32, 46.15], [2.54, 6.64, 46.14], [0.46, 7.99, 44.99], [0.49, 5.32, 44.96], [5.73, 6.75, 44.76], [2.43, 5.42, 44.76], [4.36, 5.32, 44.55], [4.37, 8.0, 44.56], [2.22, 6.64, 43.38], [2.27, 9.31, 43.37], [6.01, 6.65, 42.83], [5.96, 9.31, 42.82], [3.89, 5.32, 41.67], [3.92, 7.98, 41.64], [2.54, 4.09, 41.44], [5.85, 8.09, 41.44], [1.17, 7.98, 41.23], [1.19, 5.33, 41.24], [5.65, 9.31, 40.06], [5.7, 6.65, 40.05], [2.83, 9.32, 39.51], [2.78, 6.64, 39.5], [0.66, 7.98, 38.34], [0.65, 5.3, 38.39], [5.92, 6.75, 38.09], [2.56, 5.4, 38.13], [4.5, 5.32, 37.79], [4.63, 8.04, 37.83], [2.42, 6.6, 36.72], [2.56, 9.37, 36.7], [6.25, 6.61, 36.12], [0.05, 9.3, 36.06], [4.08, 4.7, 33.46], [4.39, 7.95, 35.19], [3.01, 4.3, 35.02], [6.36, 8.04, 34.67], [1.76, 8.1, 34.38], [1.7, 5.48, 34.21], [6.49, 9.4, 33.32], [3.88, 9.27, 33.07]], "relaxed_positions_A": [[0.32, 2.09, 7.95], [2.61, 1.43, 7.38], [3.55, 3.47, 8.34], [5.82, 4.29, 7.83], [0.24, 8.74, 9.21], [2.61, 8.67, 8.58], [3.26, 0.12, 9.07], [5.59, 0.18, 9.08], [2.23, 4.9, 9.92], [6.56, 4.82, 9.86], [5.8, 6.9, 10.46], [3.29, 7.12, 10.43], [2.55, 0.92, 11.11], [0.01, 1.1, 11.23], [5.82, 3.46, 11.56], [3.28, 3.33, 11.65], [0.01, 7.91, 12.62], [2.54, 7.79, 12.76], [3.33, 10.18, 13.06], [5.87, 10.3, 13.16], [0.03, 4.17, 13.85], [2.57, 4.3, 13.94], [3.32, 6.41, 14.39], [5.59, 6.4, 14.4], [2.29, 0.42, 15.16], [0.01, 0.41, 15.17], [5.87, 2.52, 15.62], [3.33, 2.65, 15.72], [2.57, 7.19, 16.4], [0.03, 7.31, 16.51], [5.85, 9.69, 16.8], [3.31, 9.58, 16.94], [0.01, 3.45, 17.88], [2.54, 3.33, 18.02], [3.33, 5.71, 18.32], [5.87, 5.83, 18.43], [0.03, 10.38, 19.11], [2.57, 10.5, 19.21], [3.32, 1.94, 19.65], [5.59, 1.93, 19.66], [2.29, 6.62, 20.42], [0.01, 6.61, 20.43], [5.87, 8.72, 20.88], [3.33, 8.85, 20.98], [2.57, 2.73, 21.66], [0.03, 2.84, 21.77], [5.85, 5.23, 22.07], [3.31, 5.11, 22.21], [0.01, 9.65, 23.14], [2.54, 9.53, 23.28], [3.33, 1.25, 23.58], [5.87, 1.36, 23.69], [0.03, 5.91, 24.37], [2.57, 6.04, 24.47], [3.32, 8.15, 24.92], [5.59, 8.14, 24.93], [2.29, 2.16, 25.69], [0.01, 2.15, 25.7], [5.87, 4.26, 26.14], [3.33, 4.38, 26.24], [2.57, 8.93, 26.92], [0.03, 9.05, 27.03], [5.85, 0.76, 27.33], [3.31, 0.64, 27.47], [6.7, 4.62, 28.48], [2.52, 5.08, 28.5], [3.02, 7.54, 29.01], [5.6, 7.99, 29.12], [6.53, 1.19, 29.81], [2.46, 1.3, 29.9], [3.16, 3.45, 29.98], [5.43, 3.45, 30.2], [2.22, 8.45, 31.16], [6.75, 8.45, 31.88], [5.37, 9.6, 30.47], [2.61, 0.73, 32.47], [2.17, 4.48, 31.75], [6.25, 4.37, 32.41], [5.82, 6.78, 33.01], [3.26, 6.86, 32.85], [2.06, 4.02, 56.76], [5.74, 3.8, 56.37], [3.64, 0.04, 55.17], [3.68, 2.65, 55.11], [2.31, 9.45, 54.94], [5.61, 2.74, 54.88], [0.93, 2.67, 54.69], [0.99, 0.05, 54.76], [5.44, 4.05, 53.59], [5.47, 1.36, 53.45], [2.63, 4.04, 52.96], [2.63, 1.36, 52.87], [0.5, 2.7, 51.78], [0.55, 10.67, 51.77], [5.79, 1.44, 51.53], [2.48, 0.1, 51.54], [4.41, 10.66, 51.33], [4.45, 2.69, 51.31], [2.31, 1.31, 50.16], [2.36, 3.99, 50.15], [6.1, 1.33, 49.61], [6.05, 3.99, 49.6], [3.98, 10.66, 48.45], [4.01, 2.66, 48.42], [2.64, 9.43, 48.22], [5.94, 2.76, 48.22], [1.26, 2.66, 48.01], [1.28, 10.68, 48.02], [5.74, 3.98, 46.84], [5.79, 1.32, 46.83], [2.92, 4.0, 46.29], [2.87, 1.32, 46.28], [0.79, 2.66, 45.13], [0.82, 10.66, 45.1], [6.06, 1.43, 44.9], [2.76, 0.09, 44.9], [4.69, 10.66, 44.69], [4.7, 2.67, 44.7], [2.56, 1.31, 43.52], [2.6, 3.99, 43.51], [6.34, 1.33, 42.97], [6.3, 3.99, 42.96], [4.22, 10.66, 41.81], [4.25, 2.66, 41.78], [2.88, 9.43, 41.58], [6.18, 2.76, 41.58], [1.51, 2.66, 41.37], [1.52, 10.68, 41.38], [5.98, 3.98, 40.2], [6.03, 1.32, 40.19], [3.16, 4.0, 39.65], [3.11, 1.32, 39.64], [1.07, 2.69, 38.52], [1.07, 10.65, 38.47], [6.34, 1.45, 38.25], [3.0, 0.08, 38.28], [4.93, 0.03, 38.0], [5.02, 2.73, 38.11], [2.85, 1.31, 36.92], [2.58, 4.02, 36.89], [6.82, 1.55, 36.32], [6.77, 3.5, 34.28], [4.93, 0.12, 35.09], [4.57, 2.66, 35.68], [3.34, 9.52, 35.03], [5.83, 1.77, 34.52], [0.44, 1.22, 32.93], [2.2, 0.34, 34.6], [4.57, 1.78, 32.91], [2.27, 3.19, 32.78], [2.06, 9.36, 56.76], [5.74, 9.13, 56.37], [3.64, 5.38, 55.17], [3.68, 7.99, 55.11], [2.31, 4.12, 54.94], [5.61, 8.07, 54.88], [0.93, 8.0, 54.69], [0.99, 5.39, 54.76], [5.44, 9.38, 53.59], [5.47, 6.69, 53.45], [2.63, 9.38, 52.96], [2.63, 6.7, 52.87], [0.5, 8.04, 51.78], [0.55, 5.33, 51.77], [5.79, 6.78, 51.53], [2.48, 5.43, 51.54], [4.41, 5.33, 51.33], [4.45, 8.02, 51.31], [2.31, 6.65, 50.16], [2.36, 9.32, 50.15], [6.1, 6.66, 49.61], [6.05, 9.32, 49.6], [3.98, 5.33, 48.45], [4.01, 7.99, 48.42], [2.64, 4.1, 48.22], [5.94, 8.1, 48.22], [1.26, 7.99, 48.01], [1.28, 5.34, 48.02], [5.74, 9.32, 46.84], [5.79, 6.66, 46.83], [2.92, 9.33, 46.29], [2.87, 6.65, 46.28], [0.79, 8.0, 45.13], [0.82, 5.32, 45.1], [6.06, 6.76, 44.9], [2.76, 5.43, 44.9], [4.69, 5.32, 44.69], [4.7, 8.01, 44.7], [2.56, 6.65, 43.52], [2.6, 9.32, 43.51], [6.34, 6.66, 42.97], [6.3, 9.32, 42.96], [4.22, 5.33, 41.81], [4.25, 7.99, 41.78], [2.88, 4.1, 41.58], [6.18, 8.1, 41.58], [1.51, 7.99, 41.37], [1.52, 5.34, 41.38], [5.98, 9.32, 40.2], [6.03, 6.66, 40.19], [3.16, 9.33, 39.65], [3.11, 6.65, 39.64], [1.0, 7.95, 38.49], [0.97, 5.29, 38.52], [6.24, 6.74, 38.26], [2.9, 5.41, 38.28], [4.82, 5.33, 37.97], [4.93, 8.02, 38.01], [2.72, 6.62, 36.89], [2.86, 9.33, 36.91], [6.5, 6.57, 36.31], [0.21, 9.3, 36.28], [4.32, 4.38, 33.43], [4.49, 7.97, 35.3], [3.43, 4.17, 35.14], [6.49, 8.03, 34.92], [1.86, 8.13, 34.62], [2.21, 5.51, 34.49], [6.64, 9.47, 33.46], [3.82, 9.62, 33.14]], "largest_force_eV_per_A": 0.071}, "notes_on_the_results": {"warnings": ["The slab of PdF₄ carries a field, by which its levels are put 0.16 eV lower at the interface than in its middle. The values are less sure for that.", "Alone, the slab of PdF₄ has states deep in its gap, as a face that isn't fully reconstructed does. Its bare levels, the dipole and the work may therefore be far from a real surface's, and so may the line-up where the crystals hardly bond.", "The joined cell has rearranged, moving an atom of Cd in AgCd₂GaS₄ by 1.5 Å and an atom of F in PdF₄ by 2.8 Å, and another search could end elsewhere.", "The crystals have begun to react or mix, and the values include that. These atoms have lost at least half of their shortest bonds to their own crystal, and are bonded to the other: 1 F of PdF₄ (from Pd to Cd) and 1 F of PdF₄ (from Pd to S).", "The calculated cell of PdF₄ differs in shape from its measured one by over 5%, so the fit and the strains may not be the real crystal's."]}, "run_times": ["structure search with the learned potential PET-MAD and D3 (220 atoms): 912 s on 16 vCPUs (AMD EPYC).", "r²SCAN+rVV10 potentials and edges of a bulk crystal in our DFT code, 2 runs (10 to 16 atoms): 9 to 10 s each on 16 vCPUs (AMD EPYC).", "HSE06 band edges of a bulk crystal in our DFT code, 2 runs (10 to 16 atoms): 14 to 19 s each on 16 vCPUs (AMD EPYC, Intel Xeon).", "r²SCAN+rVV10 relaxation of a slab in our DFT code, 5 runs (80 to 220 atoms): 86 to 6,596 s each on 16 vCPUs (Intel Xeon).", "r²SCAN+rVV10 single point of a slab in our DFT code, 3 runs (80 to 220 atoms): 74 to 441 s each on 16 vCPUs (Intel Xeon)."]}